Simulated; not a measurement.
{"material": "amorphous In₆₄W₂₀Ga₉Sn₇ oxide", "family": "amorphous oxide semiconductors", "design": {"base": "In", "second": "W", "second_percent": 20, "third": "Sn", "third_percent": 7, "fourth": "Ga", "fourth_percent": 9}, "nominal_atomic_percent": {"Ga": 3.17, "In": 22.57, "O": 64.73, "Sn": 2.47, "W": 7.05}, "method": "One cell of this glass, which learned potentials quenched from the melt and DFT then relaxed. One cell's values scatter about the glass's. Springs kept the hot anions from pairing. So fast a quench leaves more disorder than a real glass has, and the composition may really crystallise or unmix. VASP then calculated the cells in r²SCAN+rVV10 at one k-point, without spin. A cell counts as relaxed if no force is over 0.15 eV/Å. A learned potential proposes how the ions follow a strain or a field, and directions in which it slides are pinned. That can leave one cell's modulus a fifth too high. The moduli are Voigt's averages, an upper bound. Neighbours are counted within 1.32 times the cation's usual distance to its three nearest anions, and their means are over the cations. The mean bond length averages each kind of bond's median. The formation energy is from the elements' crystals and molecules, whose runs had their own cutoff and k-meshes, with no correction. The electrons' responses are plain r²SCAN's. ε∞ is from our DFT code, by perturbation theory on a 3×3×3 mesh, with the cells as VASP had relaxed them. The ions' part of κ is VASP's, with Born charges from a finite field at one k-point. The spectrum is VASP's, of independent electrons on a 3×3×3 mesh, with the empty bands raised by HSE06's shift. Tauc's line is fitted where α is 30,000 to 200,000 per cm, and no gap is given where it ends well below the cells' lowest transitions. The index is at 633 nm, from our DFT code's ε∞, with that spectrum's dispersion.", "check_against_measurements": {"summary": "Against measurements on dense films and bulk glasses of oxides and oxynitrides, this method's mean error, and its root-mean-square error in a change, were: density 1% low and 5% (45 cases); Young's modulus 18% low and 21% (29 cases); index 1% high and 3% (34 cases); dielectric constant κ 3% low and 37% (76 cases); Tauc gap 13% low and 23% (31 cases, and 1 with no value). Over amorphous materials of all sorts, they were 1% high and 2% for 50 bond lengths, and 1% high and 13% for 53 coordination numbers. No formation energy or thermal conductivity was compared. Those cases had ε∞ from VASP's finite field at one k-point, so the index and κ with our DFT code's ε∞ haven't been compared with measurements.", "properties": {"density": {"bar": "met", "least_change_taken_as_resolved": "12%"}, "Young's modulus": {"bar": "missed, with an error in a change of 21% (23% among films), against a bar of 11% and 64% for predicting no change", "least_change_taken_as_resolved": "26%"}, "refractive index": {"bar": "missed, with an error in a change of 4.1% among films, against a bar of 3.5% and 19% for predicting no change", "least_change_taken_as_resolved": "7%"}, "dielectric constant κ": {"bar": "missed, with an error in a change of 37% (45% among films), against a bar of 15% and 90% for predicting no change", "least_change_taken_as_resolved": "57%"}, "mean bond length": {"bar": "missed, with an error in a change of 2.7% among films, against a bar of 2% and 22% for predicting no change", "least_change_taken_as_resolved": "4%"}, "mean coordination number": {"bar": "missed, with an error in a change of 13% (15% among films), against a bar of 10% and 69% for predicting no change", "least_change_taken_as_resolved": "17%"}}}, "atoms_in_the_cell": {"Ga": 3, "In": 23, "O": 66, "Sn": 3, "W": 7}, "density_g_per_cm3": 6.713, "youngs_modulus_gpa": 85.019, "mean_coordination": 5.389, "mean_bond_length_angstrom": 2.066, "formation_energy_ev_per_atom": -1.925, "static_dielectric_constant": 16.976, "refractive_index": 2.101, "tauc_gap_ev": 3.354, "bulk_modulus_gpa": 79.423, "shear_modulus_gpa": 32.165, "electronic_dielectric_constant": 4.205, "hse06_gap_between_levels_at_gamma_ev": 3.048, "failures": [], "structure_from_the_learned_potential": {"cubic_cell_side_angstrom": 11.159, "positions_angstrom": {"Ga": [[5.46, 8.019, 10.082], [8.179, 9.542, 10.707], [2.558, 3.392, 8.524]], "In": [[3.141, 5.767, 3.458], [8.438, 0.754, 2.13], [6.5, 7.806, 6.803], [11.121, 8.762, 10.455], [4.256, 11.008, 2.707], [5.763, 4.941, 8.986], [5.912, 3.113, 3.353], [5.657, 0.036, 10.972], [6.236, 8.499, 2.091], [8.981, 4.38, 2.759], [5.345, 5.589, 1.137], [1.049, 10.002, 4.219], [9.956, 1.267, 5.465], [3.405, 3.1, 0.61], [6.629, 11.0, 4.997], [2.894, 8.445, 1.216], [0.348, 5.168, 5.285], [0.792, 5.666, 1.29], [8.119, 4.297, 6.151], [8.47, 6.222, 0.074], [4.57, 10.675, 7.565], [2.488, 0.316, 10.559], [7.252, 3.161, 0.059]], "O": [[3.667, 8.817, 7.622], [3.723, 4.845, 8.698], [9.238, 8.123, 0.014], [8.822, 2.961, 8.737], [9.643, 10.301, 9.841], [9.949, 5.511, 1.327], [10.566, 8.792, 3.662], [3.995, 1.054, 0.931], [10.391, 0.152, 1.373], [6.502, 7.26, 0.342], [2.83, 2.275, 9.901], [2.507, 9.984, 2.781], [8.33, 2.231, 6.352], [3.822, 7.304, 10.639], [4.174, 10.933, 9.512], [1.148, 4.578, 8.773], [7.986, 6.23, 6.886], [8.906, 1.798, 0.094], [7.569, 4.861, 10.021], [0.068, 2.39, 7.888], [6.725, 1.967, 1.772], [2.76, 2.741, 6.838], [4.707, 9.58, 1.0], [3.519, 0.291, 5.927], [7.567, 4.003, 4.216], [5.14, 1.216, 4.105], [2.463, 4.914, 0.276], [7.405, 10.408, 1.008], [9.688, 5.867, 4.155], [4.272, 4.16, 2.45], [0.295, 0.724, 4.059], [8.414, 8.358, 7.857], [6.146, 9.804, 6.567], [4.635, 7.082, 5.88], [2.019, 8.683, 5.47], [8.385, 0.477, 4.175], [1.704, 9.654, 11.092], [9.907, 5.897, 9.141], [10.824, 3.189, 4.933], [5.809, 6.991, 8.603], [8.177, 7.666, 2.655], [4.674, 6.995, 2.501], [1.229, 2.195, 1.332], [6.527, 9.531, 9.818], [2.295, 5.922, 5.363], [10.738, 3.414, 10.539], [0.942, 6.962, 10.74], [6.58, 1.684, 9.693], [5.204, 4.0, 10.943], [7.294, 4.772, 1.569], [10.566, 7.136, 6.056], [5.792, 9.823, 3.544], [2.614, 2.246, 4.037], [10.124, 4.828, 6.995], [10.784, 8.325, 8.356], [2.027, 6.872, 7.858], [5.758, 1.277, 7.013], [8.108, 8.382, 5.211], [1.172, 4.558, 3.17], [1.876, 7.08, 2.383], [0.437, 0.864, 10.221], [8.114, 0.263, 7.885], [9.987, 2.593, 2.324], [4.866, 3.429, 5.257], [6.617, 3.67, 7.578], [10.554, 10.634, 6.329]], "Sn": [[2.406, 6.066, 9.703], [9.596, 10.026, 7.884], [0.69, 2.559, 3.287]], "W": [[9.249, 7.68, 4.072], [10.494, 3.707, 8.734], [9.676, 6.889, 7.636], [7.23, 1.857, 7.946], [10.745, 1.639, 0.399], [3.689, 2.071, 5.447], [2.985, 7.591, 6.501]]}}, "structure_relaxed_by_dft": {"cubic_cell_side_angstrom": 11.114, "positions_angstrom": {"Ga": [[5.418, 8.017, 10.032], [8.134, 9.497, 10.666], [2.568, 3.37, 8.488]], "In": [[3.207, 5.747, 3.509], [8.423, 0.726, 2.136], [6.446, 7.773, 6.757], [11.076, 8.766, 10.443], [4.275, 10.968, 2.747], [5.721, 4.938, 8.952], [5.886, 3.109, 3.323], [5.628, 0.049, 10.934], [6.256, 8.475, 2.084], [8.962, 4.355, 2.74], [5.31, 5.596, 1.099], [1.1, 10.017, 4.281], [9.961, 1.319, 5.524], [3.388, 3.082, 0.631], [6.703, 10.903, 5.002], [2.895, 8.413, 1.262], [0.332, 5.164, 5.233], [0.807, 5.66, 1.325], [8.062, 4.296, 6.098], [8.445, 6.194, 0.066], [4.465, 10.616, 7.51], [2.48, 0.319, 10.558], [7.219, 3.141, 0.047]], "O": [[3.709, 8.686, 7.656], [3.688, 4.86, 8.628], [9.213, 8.092, 0.017], [8.739, 2.945, 8.688], [9.585, 10.295, 9.798], [9.925, 5.455, 1.295], [10.595, 8.781, 3.659], [3.996, 1.048, 0.964], [10.351, 0.09, 1.331], [6.5, 7.252, 0.323], [2.855, 2.258, 9.866], [2.523, 9.953, 2.812], [8.236, 2.226, 6.295], [3.816, 7.225, 10.634], [4.129, 10.848, 9.48], [1.118, 4.519, 8.717], [7.946, 6.231, 6.821], [8.851, 1.75, 0.071], [7.533, 4.844, 9.96], [11.076, 2.391, 7.7], [6.705, 1.939, 1.766], [2.775, 2.666, 6.823], [4.702, 9.531, 0.998], [3.437, 0.224, 5.829], [7.53, 4.007, 4.172], [5.194, 1.208, 4.151], [2.417, 4.868, 0.256], [7.372, 10.347, 1.031], [9.667, 5.867, 4.109], [4.255, 4.156, 2.423], [0.307, 0.752, 4.08], [8.353, 8.315, 7.849], [6.071, 9.763, 6.546], [4.616, 7.007, 5.821], [2.03, 8.635, 5.492], [8.433, 0.469, 4.181], [1.714, 9.606, 11.08], [9.845, 5.83, 9.104], [10.705, 3.22, 4.844], [5.793, 6.971, 8.569], [8.185, 7.656, 2.657], [4.708, 6.972, 2.529], [1.252, 2.145, 1.31], [6.495, 9.526, 9.76], [2.286, 5.874, 5.385], [10.691, 3.352, 10.46], [0.924, 6.951, 10.724], [6.513, 1.677, 9.646], [5.172, 3.98, 10.886], [7.262, 4.757, 1.545], [10.504, 7.151, 6.005], [5.802, 9.773, 3.556], [2.632, 2.215, 4.01], [10.068, 4.845, 6.943], [10.717, 8.287, 8.338], [1.94, 6.842, 7.847], [5.608, 1.317, 6.987], [8.116, 8.469, 5.201], [1.208, 4.528, 3.169], [1.912, 7.034, 2.432], [0.451, 0.843, 10.142], [8.004, 0.25, 7.79], [9.977, 2.566, 2.256], [4.816, 3.474, 5.193], [6.555, 3.674, 7.522], [10.557, 10.623, 6.358]], "Sn": [[2.364, 6.041, 9.675], [9.514, 9.993, 7.851], [0.706, 2.544, 3.257]], "W": [[9.256, 7.699, 4.083], [10.416, 3.694, 8.665], [9.638, 6.865, 7.604], [7.132, 1.865, 7.886], [10.69, 1.606, 0.377], [3.721, 2.036, 5.419], [2.969, 7.508, 6.5]]}}, "run_times": ["r²SCAN response to a field in our DFT code, 4 runs (99 to 102 atoms): 30 to 36 s each on one H100."]}